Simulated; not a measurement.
{"formula": "W7MoSe16", "space_group": "P-6m2", "property": "Raman spectrum", "method": {"name": "harmonic modes at Γ, from force constants by displacements in r²SCAN+rVV10, and Born charges and Raman tensors by perturbation theory in r²SCAN, with Placzek's formula for a powder's areas at 532 nm and 300 K, off resonance", "program": "The DFT code, with our own scripts for the modes, their symmetries and their areas", "known_error": "In our tests on 40 insulators, half of 110 measured Raman lines were met within 1.4%, and nine in ten within 7%; the line of largest area was the one that is measured strongest in 8 of 10 crystals (whose spectra we took from memory), and no efficiency was set against a measured one."}, "notes": ["Strongest means of largest area. Widths aren't calculated, and a narrow line may stand taller.", "Only a few kinds of bond are examined in naming a mode's motion, so it may also stretch others.", "Polar modes are given at their transverse frequencies, with only the Raman area that is scattered within about 15 cm⁻¹ of those. Their longitudinal and oblique waves scatter at other frequencies, and are left out of the lines, the total and the shares.", "The values leave out spin–orbit coupling."], "caution": "Some of these results are doubtful; see the notes after them.", "values": {"lines_allowed_by_symmetry": 31, "strongest_line_cm-1": 254, "strongest_line_percent_of_area": 69, "strongest_line_efficiency_1e-9_per_cm_per_sr": 2800, "total_efficiency_1e-9_per_cm_per_sr": 4100, "lines": [{"frequency_cm-1": 22, "symmetry": "E′", "area_percent_of_strongest": null, "kinetic_energy_and_motion": "W 49%, Se 48%"}, {"frequency_cm-1": 99, "symmetry": "E′", "area_percent_of_strongest": "<1", "kinetic_energy_and_motion": "W 50%, Se 49%"}, {"frequency_cm-1": 103, "symmetry": "E′", "area_percent_of_strongest": "<1", "kinetic_energy_and_motion": "Se 51%, W 43%"}, {"frequency_cm-1": 121, "symmetry": "E″", "area_percent_of_strongest": "<1", "kinetic_energy_and_motion": "W 57%, Se 43%"}, {"frequency_cm-1": 127, "symmetry": "E″", "area_percent_of_strongest": "<1", "kinetic_energy_and_motion": "W 59%, Se 41%"}, {"frequency_cm-1": 129, "symmetry": "A1′", "area_percent_of_strongest": "<1", "kinetic_energy_and_motion": "W 70%, Se 30%"}, {"frequency_cm-1": 130, "symmetry": "E′", "area_percent_of_strongest": "<1", "kinetic_energy_and_motion": "W 70%, Se 30%"}, {"frequency_cm-1": 132, "symmetry": "A1′", "area_percent_of_strongest": "<1", "kinetic_energy_and_motion": "W 71%, Se 29%"}, {"frequency_cm-1": 144, "symmetry": "E′", "area_percent_of_strongest": "<1", "kinetic_energy_and_motion": "Se 45%, W 34%, Mo 21%"}, {"frequency_cm-1": 173, "symmetry": "E″", "area_percent_of_strongest": "<1", "kinetic_energy_and_motion": "Se 100%"}, {"frequency_cm-1": 175, "symmetry": "E″", "area_percent_of_strongest": "<1", "kinetic_energy_and_motion": "Se 100%"}, {"frequency_cm-1": 191, "symmetry": "E″", "area_percent_of_strongest": "<1", "kinetic_energy_and_motion": "Se 100%"}, {"frequency_cm-1": 194, "symmetry": "E″", "area_percent_of_strongest": "<1", "kinetic_energy_and_motion": "Se 100%"}, {"frequency_cm-1": 210, "symmetry": "E″", "area_percent_of_strongest": "<1", "kinetic_energy_and_motion": "Se 99%"}, {"frequency_cm-1": 216, "symmetry": "E″", "area_percent_of_strongest": "<1", "kinetic_energy_and_motion": "Se 99%; stretches W–Se"}, {"frequency_cm-1": 227, "symmetry": "A1′", "area_percent_of_strongest": "<1", "kinetic_energy_and_motion": "Se 99%"}, {"frequency_cm-1": 231, "symmetry": "E′", "area_percent_of_strongest": "<1", "kinetic_energy_and_motion": "Se 99%"}, {"frequency_cm-1": 232, "symmetry": "A1′", "area_percent_of_strongest": "<1", "kinetic_energy_and_motion": "Se 99%"}, {"frequency_cm-1": 232, "symmetry": "E′", "area_percent_of_strongest": "<1", "kinetic_energy_and_motion": "Se 98%"}, {"frequency_cm-1": 241, "symmetry": "E′", "area_percent_of_strongest": "<1", "kinetic_energy_and_motion": "Se 52%, W 48%; stretches W–Se"}, {"frequency_cm-1": 244, "symmetry": "E′", "area_percent_of_strongest": 12, "kinetic_energy_and_motion": "Se 53%, W 46%; stretches W–Se"}, {"frequency_cm-1": 248, "symmetry": "E′", "area_percent_of_strongest": 18, "kinetic_energy_and_motion": "Se 54%, W 46%; stretches W–Se"}, {"frequency_cm-1": 250, "symmetry": "A1′", "area_percent_of_strongest": 3, "kinetic_energy_and_motion": "Se 100%; stretches W–Se"}, {"frequency_cm-1": 254, "symmetry": "A1′", "area_percent_of_strongest": 100, "kinetic_energy_and_motion": "Se 100%; stretches W–Se"}, {"frequency_cm-1": 257, "symmetry": "E″", "area_percent_of_strongest": "<1", "kinetic_energy_and_motion": "Se 59%, W 41%; stretches W–Se"}, {"frequency_cm-1": 258, "symmetry": "E′", "area_percent_of_strongest": 3, "kinetic_energy_and_motion": "Se 62%, W 34%; stretches W–Se"}, {"frequency_cm-1": 259, "symmetry": "E″", "area_percent_of_strongest": "<1", "kinetic_energy_and_motion": "Se 59%, W 41%; stretches W–Se"}, {"frequency_cm-1": 265, "symmetry": "A1′", "area_percent_of_strongest": "<1", "kinetic_energy_and_motion": "Se 71%, W 29%; stretches W–Se"}, {"frequency_cm-1": 266, "symmetry": "E′", "area_percent_of_strongest": "<1", "kinetic_energy_and_motion": "Se 71%, W 29%; stretches W–Se"}, {"frequency_cm-1": 266, "symmetry": "A1′", "area_percent_of_strongest": "<1", "kinetic_energy_and_motion": "Se 71%, W 29%; stretches W–Se"}, {"frequency_cm-1": 292, "symmetry": "E′", "area_percent_of_strongest": 5, "kinetic_energy_and_motion": "Mo 60%, Se 39%; stretches Mo–Se"}], "optical_modes_by_where_symmetry_allows_them": {"Raman": "8A1′ + 10E″", "infrared": "9A2″", "Raman and infrared": "13E′", "neither Raman nor infrared": "2A1″ + 4A2′"}, "mean_electronic_permittivity": 11.86}, "structure": {"cell": {"a": 6.602, "c": 13.143}, "sites": [["W", "1a", 0, 0, 0], ["W", "3j", 0.5, 0.5, 0], ["W", "3k", 0.8327, 0.1673, 0.5], ["Mo", "1d", "1/3", "2/3", 0.5], ["Se", "2g", 0, 0, 0.3737], ["Se", "2h", "1/3", "2/3", 0.1267], ["Se", "6n", 0.5001, 0.4999, 0.3734], ["Se", "6n", 0.8333, 0.1667, 0.1267]], "relaxed_in": "r²SCAN+rVV10", "starting_structure": "an ordered model of a disordered alloy, made by putting other elements into a structure from the Materials Project or the Crystallography Open Database and relaxing it with the learned potential PET-OMat"}, "ground_state": {"method": "r²SCAN+rVV10", "program": "dft", "energy_above_hull_meV_per_atom": 0, "magnetic_order": "none"}, "notes_on_the_results": {"notes": ["Its lines under 50 cm⁻¹ aren't counted among the strongest, in the shares or in the efficiencies. They lie close to the laser's own line, and their areas go nearly as the inverse square of an unsure frequency. As calculated, and in percent of the strongest line above 50 cm⁻¹, the area is 11 at 22 cm⁻¹.", "In the vibration at 254 cm⁻¹, with the largest move of an atom taken as 0.1 Å, the first-order changes of length include +0.04 to +0.07 Å for W–Se (2.53 Å long) and +0.04 Å for Mo–Se (2.53 Å long).", "With a least direct gap of only 1.34 eV in r²SCAN+rVV10, the Raman strengths are rough, and in our test a gap of 1.2 eV gave ZnO the wrong strongest line. They grow fast as a gap narrows, so any error in the gap shows in them, and a laser of 2.33 eV that is near the real gap, or above it, gives other strengths, by resonance.", "A separate calculation of its harmonic spectrum, by frozen waves, found no imaginary mode at its own wavevectors.", "The remaining notes are on the crystal's structure and ground state.", "At its size, the gap in r²SCAN+rVV10 is typically 20 to 40% too narrow, by our tests, and can be under half the real one."]}, "run_times": {"this_property": ["r²SCAN+rVV10 finite-difference Γ-point phonons with their ground state (24 atoms, 75 k-points): 9.5 min on 16 vCPUs (AMD EPYC).", "r²SCAN DFPT permittivity and Born charges with their ground state (24 atoms, 75 k-points, further k-points of its own for the field's response): 4.0 min on 4 vCPUs (AMD EPYC 9R45).", "r²SCAN DFPT Raman tensors and χ⁽²⁾ with their ground state (24 atoms, 32 k-points, 196-point k-mesh for the density and further k-points of its own for the field's response): 17 min on 16 vCPUs (AMD EPYC).", "Together these used 7.5 vCPU-hours."]}}